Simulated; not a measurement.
{"formula": "WMoSe3S", "space_group": "P-6m2", "property": "orbital make-up of the electronic states", "method": {"name": "r²SCAN+rVV10, with Löwdin's projections of the states", "program": "our DFT code", "known_error": "In our tests on 61 crystals, our DFT code and VASP agreed within 0.05 eV on a centre and 1 point on a share nine times in ten, but another choice of orbitals often changes a share by 10 to 60% of itself, and typically moves a centre by 0.1 eV, or by 0.3 for an early metal's d and 0.7 for a metal's p."}, "notes": ["Our DFT code projects the states on free atoms' orbitals, made orthogonal by Löwdin's method, and our own script averages over energy, so counts and shares are approximate.", "A shell's centre is the mean energy of the middle 80% of its filled states, over all its element's atoms, and its marks are the means around their 10% and 90% points. Its count includes its share of the bonds, so a formally empty shell has one too.", "Energies are from the valence-band top, and states are counted down to −17 eV. A shell may have gaps between its marks, so its centre is a mean and needn't be a level. Weight in a distant band can pull a mark far out, and the centre too.", "The shares of the highest filled and the lowest empty state are means over any states that are degenerate with them. Those within 0.3 eV can differ, since a flatter band nearby can outweigh that state.", "The rest of the states lies in shells that aren't named, such as most elements' outer s, or in no orbital, as between the atoms. Most metals' empty p shells aren't projected on, so their neighbours' counts and shares take in part of that weight.", "These states are calculated without spin–orbit coupling, which would split Se 4p and W 5d."], "caution": "The crystal's structure or ground state is in some doubt; see the notes after the results.", "values": {"filled_shells": {"W 5d": {"electrons_per_atom": 4.9, "centre_eV": -3.56, "lower_mark_eV": null, "upper_mark_eV": -1.0}, "Mo 4d": {"electrons_per_atom": 5.2, "centre_eV": -2.99, "lower_mark_eV": -7.6, "upper_mark_eV": -0.9}, "Se 4p": {"electrons_per_atom": 4.2, "centre_eV": -3.56, "lower_mark_eV": -5.9, "upper_mark_eV": -1.4}, "S 3p": {"electrons_per_atom": 4.3, "centre_eV": -4.36, "lower_mark_eV": -6.7, "upper_mark_eV": -2.2}}, "shares_within_0.3_eV_of_the_valence_band_top_percent": {"W 5d": 48, "Se 4p": 23, "Mo 4d": 18, "S 3p": 6, "the rest": 6}, "shares_within_0.3_eV_of_the_conduction_band_bottom_percent": {"W 5d": 83, "S 3p": 7, "the rest": 10}, "shares_of_the_highest_filled_state_percent": {"W 5d": 37, "Mo 4d": 27, "Se 4p": 21, "S 3p": 8, "the rest": 7}, "shares_of_the_lowest_empty_state_percent": {"W 5d": 83, "S 3p": 5, "the rest": 11}}, "structure": {"cell": {"a": 3.267, "c": 25.942}, "sites": [["W", "1a", 0, 0, 0], ["W", "1b", 0, 0, 0.5], ["Mo", "2h", "1/3", "2/3", 0.2458], ["Se", "2g", 0, 0, 0.1814], ["Se", "2g", 0, 0, 0.3102], ["Se", "2h", "1/3", "2/3", 0.4353], ["S", "2h", "1/3", "2/3", 0.059]], "relaxed_in": "r²SCAN+rVV10", "starting_structure": "a calculated one from the Alexandria database"}, "ground_state": {"method": "r²SCAN+rVV10", "program": "our DFT code", "energy_above_hull_meV_per_atom": 11, "magnetic_order": "none"}, "notes_on_the_results": {"notes": ["Part of W 5d lies far down, among the s bands, which pull its lower mark down to −8.9 eV, so that isn't given as a value.", "The remaining notes are on the crystal's structure and ground state.", "The crystal's relaxation began in space group P3m1 with 12 atoms in the primitive cell, and ended within 0.03 Å of the higher symmetry of space group P-6m2.", "At its size, the gap in r²SCAN+rVV10 is typically 20 to 40% too narrow, by our tests, and can be under half the real one."]}, "run_times": {"this_property": ["Our DFT code, r²SCAN+rVV10 single point with density of states (12 atoms, 300 k-points, 1,200-point k-mesh for the density of states): 30 s on 16 vCPUs (AMD EPYC)."]}}